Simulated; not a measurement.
{"formula": "AgMgIrF6", "space_group": "P-31c", "property": "elastic stiffness", "method": {"name": "r²SCAN, from the stresses under strains of about 1% with the atoms relaxed, at 0 K", "program": "dft", "known_error": "In our tests of r²SCAN on semiconductors and insulators without moments, the bulk modulus was typically 6% from the measured one (167 crystals), and the shear modulus 4%, mostly too high (57)."}, "notes": ["The constants are the independent ones, in Voigt's notation, with x along a and y in the plane of a and b.", "The first three moduli are a polycrystal's, as Hill's means of Reuss's and Voigt's bounds, and they give the sound speeds and the Debye temperature. The hydrostatic bulk modulus is a single crystal's, in the limit of zero pressure. The minimum conductivity is Cahill's estimate of what vibrations alone would carry in the same solid fully disordered, at high temperature, and isn't the crystal's.", "An elastically stable crystal can still have unstable vibrations.", "The values leave out spin–orbit coupling.", "The remaining notes are on the crystal's structure and ground state.", "r²SCAN puts Cu's and Ag's filled d levels too high, so such a compound's gap is typically 1 to 2 eV too narrow, and can close.", "With spin–orbit coupling a gap in r²SCAN is usually too narrow, so it needn't be nearer the real one than the gap without."], "values": {"bulk_modulus_GPa": 55.6, "shear_modulus_GPa": 16.0, "young_modulus_GPa": 43.7, "poisson_ratio": 0.37, "elastically_stable": true, "elastic_constants_GPa": {"C11": 96.9, "C12": 58.6, "C13": 45.3, "C33": 51.8, "C44": 16.3, "C15": 3.7}, "density_g_per_cm3": 5.73, "hydrostatic_bulk_modulus_GPa": 50.7, "bulk_modulus_bounds_GPa": [50.7, 60.4], "shear_modulus_bounds_GPa": [15.2, 16.8], "universal_anisotropy_index": 0.73, "bulk_over_shear_modulus": 3.48, "young_moduli_along_x_y_z_GPa": [49.5, 49.5, 25.4], "linear_compressibilities_along_x_y_z_per_TPa": [1.65, 1.65, 16.4], "longitudinal_sound_speed_km_per_s": 3.66, "transverse_sound_speed_km_per_s": 1.67, "mean_sound_speed_km_per_s": 1.88, "debye_temperature_K": 232, "minimum_lattice_thermal_conductivity_W_per_m_K": 0.67}, "structure": {"cell": {"a": 5.311, "c": 10.401}, "sites": [["Ag", "2b", 0, 0, 0], ["Mg", "2c", "1/3", "2/3", 0.25], ["Ir", "2d", "2/3", "1/3", 0.25], ["F", "12i", 0.0028, 0.3584, 0.1488]], "relaxed_in": "r²SCAN", "starting_structure": "a calculated one from the Alexandria database"}, "ground_state": {"method": "r²SCAN", "program": "dft", "energy_above_hull_meV_per_atom": 59, "magnetic_order": "none"}, "run_times": {"this_property": ["r²SCAN relaxation in a fixed cell for the elastic constants, 5 runs (18 atoms, 75 k-points): from 8 s (1 step) to 23 s (5 steps) on 16 vCPUs (Intel Xeon), summing to 91 s."]}}